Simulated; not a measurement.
{"formula": "MgZnS2", "space_group": "Pna2_1", "property": "Bader charges", "method": {"name": "r²SCAN, with Bader's analysis of the density", "program": "our DFT code", "known_error": "In our tests on over 100 crystals, our DFT code's and VASP's mean charges of an element differed by 0.01 e in the median, and by about 0.3 e at most, in perchlorates, where our DFT code's match a calculation with all the electrons."}, "notes": ["A Bader charge is not an oxidation state: in a salt it's usually smaller, and in an alloy it also counts how the atoms share the space.", "Our own script averages the atoms' charges, and gives any maximum of the density on a bond between two like atoms of a non-metal or metalloid to those atoms.", "The remaining notes are on the crystal's structure and ground state.", "The gap in r²SCAN is typically 20 to 30% too narrow, by our tests."], "values": {"mean_charges_e": {"Mg": 1.68, "Zn": 0.97, "S": -1.32}, "mean_basin_volumes_Å3": {"Mg": 6.3, "Zn": 13.3, "S": 32.4}}, "structure": {"cell": {"a": 6.774, "b": 7.842, "c": 6.363}, "sites": [["Mg", "4a", 0.0871, 0.1236, 0], ["Zn", "4a", 0.0802, 0.6258, 0.0021], ["S", "4a", 0.0743, 0.6183, 0.3703], ["S", "4a", 0.091, 0.1321, 0.3857]], "relaxed_in": "r²SCAN", "starting_structure": "a calculated one from the Alexandria database"}, "ground_state": {"method": "r²SCAN", "program": "our DFT code", "energy_above_hull_meV_per_atom": 23, "magnetic_order": "none"}, "run_times": {"this_property": ["Our DFT code, r²SCAN single point with Bader charges (16 atoms, 120 k-points): 30 s on 4 vCPUs (AMD EPYC)."]}}